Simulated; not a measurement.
{"formula": "ZrOS", "space_group": "P4/nmm", "property": "dielectric response", "method": {"name": "r²SCAN perturbation theory, at 0 K", "program": "dft", "known_error": "In our tests against measurements, in r²SCAN, electronic permittivities over 5, in transition metals' compounds, were typically 16% too high (12 crystals), and static ones from 20 to 40 were 16% off (20, mostly measured at room temperature)."}, "notes": ["In our tests on crystals that have gaps under 1.5 eV and no Pb or Bi, the electronic permittivity was up to 40% off.", "The indices and the reflectance, at normal incidence, hold well below the gap and above the vibrations, and the polarisability is by Clausius and Mossotti's relation. A single permittivity is a mean over directions, and the single index and the reflectance follow from the mean electronic permittivity. The principal indices are listed lowest first, and the birefringence is their spread.", "Tensors have x along a and y in the plane of a and b, and a Born tensor is that of the atom at its site's listed position, with a row for each direction of the field.", "The listed frequencies are harmonic, at Γ and transverse, with each degenerate set given once. Stability away from Γ wasn't calculated.", "The remaining notes are on the crystal's structure and ground state.", "A real form can lie above another if it is made at high pressure or temperature. DFT can also misrank two forms, as r²SCAN puts rutile above anatase, and hcp Co above bcc.", "The gap in r²SCAN is typically 20 to 30% too narrow, by our tests."], "caution": "Some of these results are doubtful; see the notes after them.", "structure": {"origin_choice": 2, "cell": {"a": 3.601, "c": 6.377}, "sites": [["Zr", "2c", 0.25, 0.25, 0.1958], ["O", "2a", 0.75, 0.25, 0], ["S", "2c", 0.25, 0.25, 0.6288]], "relaxed_in": "r²SCAN", "starting_structure": "a calculated one from the Materials Project"}, "values": {"static_permittivity": 21.8, "electronic_permittivity": 9.23, "ionic_permittivity": 12.6, "refractive_index": 3.04, "principal_refractive_indices": [2.981, 3.065, 3.065], "birefringence": 0.085, "reflectance_below_the_gap": 0.255, "electronic_polarisability_Å3_per_formula_unit": 7.23, "static_permittivity_tensor": [[22.0, 0, 0], [0, 22.0, 0], [0, 0, 21.4]], "electronic_permittivity_tensor": [[9.4, 0, 0], [0, 9.4, 0], [0, 0, 8.89]], "born_charges_e": [{"site": "Zr", "mean": 5.29, "tensor": [[5.13, 0, 0], [0, 5.13, 0], [0, 0, 5.61]]}, {"site": "O", "mean": -3.0, "tensor": [[-2.56, 0, 0], [0, -2.56, 0], [0, 0, -3.89]]}, {"site": "S", "mean": -2.28, "tensor": [[-2.56, 0, 0], [0, -2.56, 0], [0, 0, -1.72]]}], "infrared_active_frequencies_cm-1": [203, 286, 378, 527], "permittivity_that_each_adds": [4.76, 3.09, 3.65, 1.07], "other_optical_frequencies_cm-1": [166, 290, 295, 350, 405, 571], "highest_polar_longitudinal_frequency_cm-1": 642}, "ground_state": {"method": "r²SCAN", "program": "dft", "energy_above_hull_meV_per_atom": 29, "magnetic_order": "none"}, "notes_on_the_results": {"notes": ["The k-mesh may be coarse for the vibrations. It wasn't refined further, since a small error in their forces would change the static permittivity by under 4%.", "The least direct gap is only 1.19 eV in r²SCAN, whose gaps are usually too narrow, so the electronic permittivity and the figures that follow from it may be too large. In our tests r²SCAN's ε∞ was 7% above measurement in GaAs, but 29% in Cu₂O, whose band edge has d states.", "Of the 12.6 that the ions add to the mean permittivity, 4.76 comes from the vibration at 203 cm⁻¹ (kinetic energy 77% S and 19% Zr), 3.65 from that at 378 cm⁻¹ (84% O and 16% Zr) and 3.09 from that at 286 cm⁻¹ (63% S and 32% Zr). The polar vibrations' mean frequency, weighted by what each adds and taken over inverse squares, is 262 cm⁻¹.", "The lowest optical vibration's kinetic energy is 95% Zr, and the highest one's 100% O.", "The structure's symmetry forbids piezoelectricity.", "The remaining notes are on the crystal's structure and ground state.", "The crystal lies 29 meV per atom above another structure of this formula, a measured one (COD 9009070) in space group P2_13."]}, "run_times": {"this_property": ["r²SCAN DFPT Γ-point phonons, permittivity and Born charges with their ground state (6 atoms, 294 k-points, further k-points of its own for the field's response): 19 s on 16 vCPUs (AMD EPYC)."]}}